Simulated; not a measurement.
{"formula": "MnCuAu2", "space_group": "I4/mmm", "property": "Bader charges", "method": {"name": "r²SCAN, with Bader's analysis of the density", "program": "our DFT code", "known_error": "In our tests on over 100 crystals, our DFT code's and VASP's mean charges of an element differed by 0.01 e in the median, and by about 0.3 e at most, in perchlorates, where our DFT code's match a calculation with all the electrons."}, "notes": ["A Bader charge is not an oxidation state: in a salt it's usually smaller, and in an alloy it also counts how the atoms share the space.", "Our own script averages the atoms' charges, and gives any maximum of the density on a bond between two like atoms of a non-metal or metalloid to those atoms.", "Electrons between the atoms, as in an electride, count as an atom's unless the density has a maximum there.", "The values leave out spin–orbit coupling.", "The remaining notes are on the crystal's structure and ground state.", "A non-collinear magnetic order, of which none was calculated, may be lower.", "r²SCAN can give a metal moments that are too large, or that the real one lacks, and can choose the wrong order."], "caution": "The crystal's structure or ground state is in some doubt; see the notes after the results.", "values": {"mean_charges_e": {"Mn": 1.03, "Cu": 0.25, "Au": -0.64}, "mean_basin_volumes_Å3": {"Mn": 10.8, "Cu": 11.8, "Au": 19.7}}, "structure": {"cell": {"a": 4.164, "c": 7.151}, "sites": [["Mn", "2a", 0, 0, 0], ["Cu", "2b", 0, 0, 0.5], ["Au", "4d", 0, 0.5, 0.25]], "relaxed_in": "r²SCAN", "starting_structure": "a calculated one from the Alexandria database"}, "ground_state": {"method": "r²SCAN", "program": "our DFT code", "energy_above_hull_meV_per_atom": 34, "magnetic_order": "antiferromagnetic"}, "notes_on_the_results": {"notes": ["The remaining notes are on the crystal's structure and ground state.", "In its magnetic order, a distortion strains the crystal by up to 0.4%, which is averaged out in the structure that is given."]}, "run_times": {"this_property": ["Our DFT code, r²SCAN single point with Bader charges (8 atoms, 1,728 k-points, spin-polarised): 48 s on 16 vCPUs (AMD EPYC)."]}}